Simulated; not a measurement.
{"formula": "MgZr2Co2", "space_group": "P4/mbm", "property": "altermagnetism and spin splitting", "method": {"name": "r²SCAN", "program": "The DFT code and BoltzTraP2 26.3.1", "known_error": "Its classing of a given order agreed with a second analysis for all 137 antiferromagnets in our tests, and r²SCAN overstated the largest splitting by 40% in the one metal that we set against photoemission (Yang et al., arXiv:2405.12575)."}, "notes": ["The remaining notes are on the crystal's structure and ground state.", "r²SCAN puts the magnetic metals Cr, Fe and Co too low in energy beside many of their compounds, so one that has been made can seem unstable, most of all where that element is among its competing phases.", "r²SCAN can give a metal moments that are too large, or that the real one lacks, and can choose the wrong order."], "values": {"is_altermagnet": true, "wave_type": "d", "mean_splitting_in_the_top_1_eV_of_filled_states_eV": 0.054, "mean_splitting_in_the_bottom_1_eV_of_empty_states_eV": 0.054, "largest_splitting_in_those_filled_states_eV": 0.416, "largest_spin_polarisation_of_a_current_percent": 17, "is_clearly_below_other_sorts_of_order": null, "best_other_order_less_best_altermagnet_meV_per_magnetic_atom": 18}, "structure": {"cell": {"a": 7.324, "c": 3.201}, "sites": [["Mg", "2a", 0, 0, 0], ["Zr", "4h", 0.1615, 0.6615, 0.5], ["Co", "4g", 0.3677, 0.8677, 0]], "relaxed_in": "r²SCAN", "starting_structure": "a calculated one from the Open Quantum Materials Database"}, "ground_state": {"method": "r²SCAN", "program": "dft", "energy_above_hull_meV_per_atom": 112, "magnetic_order": "antiferromagnetic"}, "notes_on_the_results": {"notes": ["In the calculated order, spins are parallel out to 3.20 Å, and opposed in all of the Co–Co pairs at 4.05 Å and in none at 4.21 Å. The real crystal's pattern can be another.", "It is an altermagnet, of d-wave type. No translation or inversion takes one spin's atoms to the other's, but a fourfold rotation does. So the two spins' bands are split, with a sign that changes across two surfaces through Γ. Of the orders that were searched, the best that isn't an altermagnet lies 18 meV per Co higher. That compares the best order of each sort on the structure and k-points of the search's rougher runs, and so leaves out what each gains by relaxing. An order that alternates from cell to cell is no altermagnet. For each of the 5 distinct ways to double the cell, the one that is most like this order was also run, with no atom moved from this order's own relaxed structure. The lowest of those, which alternates across the (100) planes, lies 18 meV per Co higher. The energy that is given for the best other order counts the lowest of the doubled cells too.", "The splittings leave out spin–orbit coupling, and are between each band and the same band of the other spin at its k-point. A mean splitting is over a mesh of 1,009 k-points that is skewed to keep off the planes where symmetry allows no splitting. The largest splitting found in the top 1 eV of the filled states is 0.42 eV, between −0.52 and −0.11 eV from the Fermi level, at a point near k = (0.27, 0.24, 0.4). Bands are paired in order of energy, which understates a splitting where they cross. By BoltzTraP2, at 300 K and with one relaxation time for both spins, a current is polarised by up to 17%, one way along [1 1 0] and the other way along [1 −1 0]. Here k is in the reciprocal axes of the conventional cell."]}, "run_times": {"this_property": ["r²SCAN single point with band energies (10 atoms, 500 k-points, bands at 504 k-points, spin-polarised): 52 s on 16 vCPUs (Intel Xeon).", "BoltzTraP2, band interpolation and Boltzmann transport for one spin (10 atoms, 8 bands, 208 irreducible k-points): 3 s on 16 vCPUs (AMD EPYC).", "r²SCAN single point, 6 runs (spin-polarised): from 16 s (10 atoms, 320 k-points) to 96 s (20 atoms, 160 k-points) on 16 vCPUs, summing to 3.9 min.", "Together these used 78 vCPU-minutes."]}}